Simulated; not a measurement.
{"series": "on bare Ta(110): TiCl₄ loses one Cl after another, the first as it arrives from the gas", "what_changes": "the number of ligands already lost", "about": "These values are gathered from the members' own records, and the series may have further members that aren't given here. A pair of members is compared in the methods that have both. The methods disagree on it if two put it in opposite orders, each by more than any stated margin, and it's otherwise too close to tell if one is within that margin. Signs are counted likewise. A percentage is null where the mean size is within the margin. Agreement between methods doesn't show that they're right.", "quantities": [{"quantity": "the barrier from the lowest earlier minimum on the surface to the saddle, in eV", "methods_and_checks": [{"for": ["0"], "about": "Plane-wave PAW DFT on slabs in the DFT code, with no zero-point terms. A learned potential proposed the structures, r²SCAN+rVV10 converged them, and any other method is a single point on those. This sort of step missed our check against measurements. Against 10 barriers from the gas to the dissociation of H₂, CH₄ and NH₃ on elemental metals, derived from experiments, r²SCAN+rVV10 was off by 0.34 eV on average (55% of their mean size), and too low in 9. Of 24 differences over 0.3 eV between those cases, r²SCAN+rVV10 had the right sign in 24, and was off by 0.26 eV (35%) on average. Most of the references are for a rigid face, where ours relaxes. That of H₂ on Ru is on the way in from the gas, where ours is a later saddle. No precursor was checked. RPBE has no dispersion term, so can put a state that dispersion binds, as it does a large adsorbed molecule, far too high. The methods' agreement is therefore also counted without it."}, {"for": ["1"], "about": "Plane-wave PAW DFT on slabs in the DFT code, with no zero-point terms. A learned potential proposed the structures, r²SCAN+rVV10 converged them, and any other method is a single point on those. This sort of step hasn't been checked against measurements. Where 17 of our saddles' energies from the gas were set against experiments, mostly for small molecules on silicon and metals, r²SCAN+rVV10 was off by 0.38 eV on average (70% of their mean size), and too low in 16. On the same structures the error was 0.30 eV (55%) in rev-vdW-DF2, 0.28 eV (51%) in RPBE. RPBE has no dispersion term, so can put a state that dispersion binds, as it does a large adsorbed molecule, far too high. The methods' agreement is therefore also counted without it."}], "members": [{"member": "0", "note": "Its own record lists a doubt. ", "r²SCAN+rVV10": 0.08, "rev-vdW-DF2": 0.1, "RPBE": 0.05}, {"member": "1", "r²SCAN+rVV10": 0.0, "rev-vdW-DF2": 0.03, "RPBE": 0.31}], "agreement": {"margin": 0.03, "all methods but RPBE": {"on_each_member's_sign": {"agree": 1, "disagree": 0, "too_close_to_tell": 1}, "on_each_pair's_order": {"agree": 1, "disagree": 0}}, "all methods": {"on_each_member's_sign": {"agree": 1, "disagree": 0, "too_close_to_tell": 1}, "on_each_pair's_order": {"agree": 0, "disagree": 1}}, "rev-vdW-DF2 against r²SCAN+rVV10": {"on_each_member's_sign": {"agree": 1, "disagree": 0, "too_close_to_tell": 1}, "on_each_pair's_order": {"agree": 1, "disagree": 0}, "mean_difference": 0.025, "mean_absolute_difference_as_percent_of_the_mean_size": 62.5, "mean_absolute_difference_in_changes_between_members_as_percent_of_their_mean_size": 12.5}, "RPBE against r²SCAN+rVV10": {"on_each_member's_sign": {"agree": 1, "disagree": 0, "too_close_to_tell": 1}, "on_each_pair's_order": {"agree": 0, "disagree": 1}, "mean_difference": 0.14, "mean_absolute_difference_as_percent_of_the_mean_size": 425.0, "mean_absolute_difference_in_changes_between_members_as_percent_of_their_mean_size": 425.0}}}, {"quantity": "the largest rise on the whole way from the reactants to the products, any desorption included, in eV", "methods_and_checks": [{"for": ["0"], "about": "Plane-wave PAW DFT on slabs in the DFT code, with no zero-point terms. A learned potential proposed the structures, r²SCAN+rVV10 converged them, and any other method is a single point on those. This sort of step missed our check against measurements. Against 10 barriers from the gas to the dissociation of H₂, CH₄ and NH₃ on elemental metals, derived from experiments, r²SCAN+rVV10 was off by 0.34 eV on average (55% of their mean size), and too low in 9. Of 24 differences over 0.3 eV between those cases, r²SCAN+rVV10 had the right sign in 24, and was off by 0.26 eV (35%) on average. Most of the references are for a rigid face, where ours relaxes. That of H₂ on Ru is on the way in from the gas, where ours is a later saddle. No precursor was checked. RPBE has no dispersion term, so can put a state that dispersion binds, as it does a large adsorbed molecule, far too high. The methods' agreement is therefore also counted without it."}, {"for": ["1"], "about": "Plane-wave PAW DFT on slabs in the DFT code, with no zero-point terms. A learned potential proposed the structures, r²SCAN+rVV10 converged them, and any other method is a single point on those. This sort of step hasn't been checked against measurements. Where 17 of our saddles' energies from the gas were set against experiments, mostly for small molecules on silicon and metals, r²SCAN+rVV10 was off by 0.38 eV on average (70% of their mean size), and too low in 16. On the same structures the error was 0.30 eV (55%) in rev-vdW-DF2, 0.28 eV (51%) in RPBE. RPBE has no dispersion term, so can put a state that dispersion binds, as it does a large adsorbed molecule, far too high. The methods' agreement is therefore also counted without it."}], "members": [{"member": "0", "note": "Its own record lists a doubt. ", "r²SCAN+rVV10": 0.08, "rev-vdW-DF2": 0.1, "RPBE": 0.05}, {"member": "1", "r²SCAN+rVV10": 0.0, "rev-vdW-DF2": 0.06, "RPBE": 0.35}], "agreement": {"margin": 0.03, "all methods but RPBE": {"on_each_member's_sign": {"agree": 1, "disagree": 0, "too_close_to_tell": 1}, "on_each_pair's_order": {"agree": 1, "disagree": 0}}, "all methods": {"on_each_member's_sign": {"agree": 1, "disagree": 0, "too_close_to_tell": 1}, "on_each_pair's_order": {"agree": 0, "disagree": 1}}, "rev-vdW-DF2 against r²SCAN+rVV10": {"on_each_member's_sign": {"agree": 1, "disagree": 0, "too_close_to_tell": 1}, "on_each_pair's_order": {"agree": 1, "disagree": 0}, "mean_difference": 0.04, "mean_absolute_difference_as_percent_of_the_mean_size": 100.0, "mean_absolute_difference_in_changes_between_members_as_percent_of_their_mean_size": 50.0}, "RPBE against r²SCAN+rVV10": {"on_each_member's_sign": {"agree": 1, "disagree": 0, "too_close_to_tell": 1}, "on_each_pair's_order": {"agree": 0, "disagree": 1}, "mean_difference": 0.16, "mean_absolute_difference_as_percent_of_the_mean_size": 475.0, "mean_absolute_difference_in_changes_between_members_as_percent_of_their_mean_size": 475.0}}}, {"quantity": "the reaction energy, in eV", "methods_and_checks": [{"for": ["0"], "about": "Plane-wave PAW DFT on slabs in the DFT code, with no zero-point terms. A learned potential proposed the structures, r²SCAN+rVV10 converged them, and any other method is a single point on those. This sort of step missed our check against measurements. Against 10 barriers from the gas to the dissociation of H₂, CH₄ and NH₃ on elemental metals, derived from experiments, r²SCAN+rVV10 was off by 0.34 eV on average (55% of their mean size), and too low in 9. Of 24 differences over 0.3 eV between those cases, r²SCAN+rVV10 had the right sign in 24, and was off by 0.26 eV (35%) on average. Most of the references are for a rigid face, where ours relaxes. That of H₂ on Ru is on the way in from the gas, where ours is a later saddle. No precursor was checked. RPBE has no dispersion term, so can put a state that dispersion binds, as it does a large adsorbed molecule, far too high. The methods' agreement is therefore also counted without it."}, {"for": ["1"], "about": "Plane-wave PAW DFT on slabs in the DFT code, with no zero-point terms. A learned potential proposed the structures, r²SCAN+rVV10 converged them, and any other method is a single point on those. This sort of step hasn't been checked against measurements. Where 17 of our saddles' energies from the gas were set against experiments, mostly for small molecules on silicon and metals, r²SCAN+rVV10 was off by 0.38 eV on average (70% of their mean size), and too low in 16. On the same structures the error was 0.30 eV (55%) in rev-vdW-DF2, 0.28 eV (51%) in RPBE. RPBE has no dispersion term, so can put a state that dispersion binds, as it does a large adsorbed molecule, far too high. The methods' agreement is therefore also counted without it."}], "members": [{"member": "0", "note": "Its own record lists a doubt. ", "r²SCAN+rVV10": -4.77, "rev-vdW-DF2": -3.87, "RPBE": -2.29}, {"member": "1", "r²SCAN+rVV10": -0.23, "rev-vdW-DF2": -0.24, "RPBE": -0.04}], "agreement": {"margin": 0.03, "all methods but RPBE": {"on_each_member's_sign": {"agree": 2, "disagree": 0}, "on_each_pair's_order": {"agree": 1, "disagree": 0}}, "all methods": {"on_each_member's_sign": {"agree": 2, "disagree": 0}, "on_each_pair's_order": {"agree": 1, "disagree": 0}}, "rev-vdW-DF2 against r²SCAN+rVV10": {"on_each_member's_sign": {"agree": 2, "disagree": 0}, "on_each_pair's_order": {"agree": 1, "disagree": 0}, "mean_difference": 0.445, "mean_absolute_difference_as_percent_of_the_mean_size": 18.2, "mean_absolute_difference_in_changes_between_members_as_percent_of_their_mean_size": 20.0}, "RPBE against r²SCAN+rVV10": {"on_each_member's_sign": {"agree": 2, "disagree": 0}, "on_each_pair's_order": {"agree": 1, "disagree": 0}, "mean_difference": 1.33, "mean_absolute_difference_as_percent_of_the_mean_size": 53.4, "mean_absolute_difference_in_changes_between_members_as_percent_of_their_mean_size": 50.4}}}]}